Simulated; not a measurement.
{"formula": "Ba3Si2N4", "space_group": "Imma", "property": "plasma frequency and Fermi velocity", "method": {"name": "r²SCAN", "program": "The DFT code and BoltzTraP2 26.3.1", "known_error": "In our tests on 28 metals, its plasma frequencies missed the measured ones by 13% in the median and were mostly too high, most of all in the magnets Fe and FeSn, at 1.7 and 2.6 times the measured."}, "notes": ["BoltzTraP2 interpolated the bands from 711 irreducible k-points. The sums over the Fermi surface are at 300 K, without spin–orbit coupling. The plasma frequency is Drude's, unscreened. All electrons are taken to have one mean free path λ, which isn't calculated. Correlations that make electrons heavier are left out."], "values": {"plasma_frequency_eV": 1.97, "rms_fermi_velocity_1e5_m_per_s": 3.27, "resistivity_times_mean_free_path_1e-16_ohm_m2": 45.8, "lowest_plasma_frequency_eV": 0.7, "highest_plasma_frequency_eV": 2.41, "resistivity_times_mean_free_path_along_best_axis_1e-16_ohm_m2": 30.1, "resistivity_times_mean_free_path_along_worst_axis_1e-16_ohm_m2": 242}, "structure": {"cell": {"a": 5.65, "b": 16.087, "c": 7.677}, "sites": [["Ba", "4e", 0, 0.25, 0.0716], ["Ba", "8h", 0, 0.1067, 0.5658], ["Si", "8h", 0, 0.0353, 0.1388], ["N", "8g", 0.25, 0.0664, 0.25], ["N", "8h", 0, 0.0723, 0.9226]], "relaxed_in": "r²SCAN", "starting_structure": "a calculated one from the Alexandria database"}, "ground_state": {"method": "r²SCAN", "program": "dft", "energy_above_hull_meV_per_atom": 79, "magnetic_order": "none"}, "notes_on_the_results": {"notes": ["The plasma frequency is 2.41 eV along c, 2.30 along a and 0.70 along b, with a root mean square of 1.97. On their own k-mesh, these sums have 0.27 states per eV and atom at the Fermi level.", "The resistivity times λ is 30.1 × 10⁻¹⁶ Ω m² along a, 35.4 along c and 242 along b, with a harmonic mean of 45.8."]}, "run_times": {"this_property": ["r²SCAN single point with band energies, 7 runs (18 atoms, 135 k-points): from 10 s (bands at 48 k-points) to 33 s (bands at 711 k-points) on 16 vCPUs (AMD EPYC), summing to 2.7 min.", "BoltzTraP2, band interpolation and Boltzmann transport, 4 runs (18 atoms, 4 bands): from 2 s (48 irreducible k-points) to 3 s (711 irreducible k-points) on 4 vCPUs (AMD EPYC), summing to 9 s.", "Together these used 44 vCPU-minutes."]}}